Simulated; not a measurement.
{"formula": "Cs4CeF7", "space_group": "C2/m", "property": "relaxed structure and formation energy", "method": {"name": "r²SCAN+U (U = 1 eV on Ce)", "program": "dft", "known_error": "On oxides and halides of Ce and uranium in our tests, it missed measured formation enthalpies by 0.04 eV per atom on average."}, "notes": ["DFT took every step of the relaxation. No distortion of lower symmetry was looked for, except any that an order of spins or orbitals brings, so the crystal may be unstable against one.", "The hull is built from a list of measured and predicted phases of these elements, in the same method. Most of those were relaxed by a learned potential and then loosely by DFT, which in a few left the potential's cell as it was.", "The energies of the metals with a U, and of O₂, F₂ and Cl₂, each have a shift that is fitted to measured formation enthalpies.", "In our tests on fluorides of Cr and Co, the method favoured the metal's higher valence by about 0.2 eV per metal atom, which bears on the energy above the hull.", "A label such as Cs1 counts that element's sites, in the structure's order.", "The formation energy is relative to bcc Cs, Ce's fitted energy and F₂'s fitted energy.", "Our list of phases has no other structure of this formula, so none was compared.", "The electrons with a U may settle in several states, and this is the lowest that a search found in this cell. The moment on Ce is the spin alone, without the orbital moment, which opposes the spin and is usually larger.", "In our tests on UO₂, CeO₂ and CeF₃, the gap in r²SCAN+U was about 1 to 3 eV too narrow (against the measured gaps in Chen and Kaltsoyannis, J. Phys. Chem. C 126, 11426, 2022; Lukens et al., Chemical Science, 2023; and Itoh et al., Journal of Luminescence, 2009).", "r²SCAN+U can choose the wrong magnetic order, or give one to a crystal that really has none."], "caution": "Some of these results are doubtful; see the notes after them.", "structure": {"cell": {"a": 14.724, "b": 4.708, "c": 11.22, "beta": 123.55}, "sites": [["Cs", "4i", 0.2767, 0, 0.66], ["Cs", "4i", 0.4242, 0, 0.2701], ["Ce", "2a", 0, 0, 0], ["F", "2b", 0, 0.5, 0], ["F", "4i", 0.0245, 0, 0.2198], ["F", "4i", 0.1839, 0, 0.1171], ["F", "4i", 0.3599, 0, 0.4742]], "relaxed_in": "r²SCAN+U (U = 1 eV on Ce)", "before_relaxation": {"source": "a calculated one from the Alexandria database", "space_group": "C2/m", "cell": {"a": 14.844, "b": 4.732, "c": 11.626, "beta": 123.01}, "sites": [["Cs", "4i", 0.2781, 0, 0.6597], ["Cs", "4i", 0.4231, 0, 0.2756], ["Ce", "2a", 0, 0, 0], ["F", "2b", 0, 0.5, 0], ["F", "4i", 0.0032, 0, 0.1998], ["F", "4i", 0.1828, 0, 0.1334], ["F", "4i", 0.3605, 0, 0.4797]]}}, "values": {"formation_energy_eV_per_atom": -3.369, "energy_above_hull_meV_per_atom": 63, "band_gap_eV": 2.21, "gap_is_direct": true, "least_direct_gap_eV": 2.21, "density_g_per_cm3": 4.12, "volume_Å3_per_atom": 27.01, "magnetic_order": "ferromagnetic", "kind_of_order_is_decided_in_this_method": false, "net_moment_μB_per_formula_unit": 1.0, "dimensions_of_bonding": 3, "is_polar": false, "nearest_neighbours_Å": {"Ce–F": 2.26, "Cs–F": 2.87}, "neighbours": {"Cs1": "8 F at 2.92 to 3.40 Å", "Cs2": "6 F (5 at 2.87 to 2.99 and 1 at 3.76 Å) [2 more F at 4.39 Å]", "Ce": "6 F (2 at 2.26, 2 at 2.29 and 2 at 2.35 Å) [CeF₆ octahedron]", "F1": "2 Ce at 2.35 Å (180° apart) and 4 Cs (2 at 3.39 and 2 at 3.76 Å)", "F2": "1 Ce at 2.29 Å and 4 Cs (2 at 2.99 and 2 at 3.40 Å)", "F3": "1 Ce at 2.26 Å and 3 Cs (1 at 2.96 and 2 at 3.24 Å)", "F4": "5 Cs (1 at 2.87, 3 at 2.92 and 1 at 2.94 Å)"}, "shortest_distances_of_other_pairs_Å": {"Cs–Cs": 3.99}, "lowest_mixture_of_other_formulas": [{"formula": "Cs2CeF5", "space_group": "Pnma", "share_of_atoms": 0.667, "formation_energy_eV_per_atom": -3.714, "structure_is_from": "Alexandria"}, {"formula": "CsF", "space_group": "Fm-3m", "share_of_atoms": 0.333, "formation_energy_eV_per_atom": -2.867, "structure_is_from": "the Materials Project"}], "energy_above_that_mixture_meV_per_atom": 63, "lower_form_from_a_second_start": {"space_group": "C2/m", "cell": {"a": 15.021, "b": 4.803, "c": 10.396, "beta": 126.54}, "sites": [["Cs", "4i", 0.255, 0, 0.6441], ["Cs", "4i", 0.419, 0, 0.2381], ["Ce", "2a", 0, 0, 0], ["F", "2b", 0, 0.5, 0], ["F", "4i", 0.0742, 0, 0.264], ["F", "4i", 0.1674, 0, 0.0461], ["F", "4i", 0.3669, 0, 0.465]]}}, "notes_on_the_results": {"notes": ["Another state ties with parallel spins, which are shown by convention.", "The lowest orders that were compared lie within 1 meV per magnetic atom of each other, so in this method the crystal would order only below about 10 K, if at all, unless other pairs of spins couple more strongly.", "Through its 6 F, Ce shares corners with 2 Ce (Ce–F–Ce 180°). That count leaves out Cs.", "Started from a learned potential's guess instead, DFT relaxes the crystal into another form, with space group C2/m and 25.11 Å³ per atom, which is 3 meV per atom lower. That form is ferromagnetic, with moments of up to 0.93 μB within atomic spheres.", "Neighbours in that form: Cs1 has 9 F (2 at 2.82 and 7 at 3.16 to 3.61 Å, the nearest two 117° apart). Cs2 has 8 F at 2.84 to 3.41 Å. Ce has 6 F (2 at 2.26, 2 at 2.27 and 2 at 2.40 Å) [CeF₆ octahedron, angles 87 to 93°]. F1 has 2 Ce at 2.40 Å (180° apart) and 4 Cs (2 at 3.32 and 2 at 3.35 Å). F2 and F3 have 1 Ce at 2.26 to 2.27 Å and 5 Cs at 3.05 to 3.61 Å. F4 has 5 Cs at 2.82 to 3.16 Å. The shortest Cs–Cs distance is 3.77 Å.", "The other values and the later notes are of the crystal, and not of that form.", "The magnetic order is undecided, since the lowest states are too close to rank with confidence.", "Occupations of the f shells' natural orbitals, out of 1 for each spin, with U = 1 eV on Ce: Ce, majority 1.00, 0.04 × 2, 0.02, 0.01 × 3 and minority 0.03 × 2, 0.02, 0.01 × 3, 0.00.", "The band gap is direct, at Γ. Both edges of the gap belong to the majority spin."]}, "run_times": {"relaxation_and_ground_state": ["The learned potential PET-MAD, first guess at the structure, which DFT may not use (12 atoms): 30 s on 4 vCPUs (Intel Xeon).", "r²SCAN+U single point, 18 runs: from 12 s (12 atoms, 24 k-points, light settings) to 83 s (24 atoms, 12 k-points, spin-polarised, light settings) on 4 vCPUs (Intel Xeon), summing to 8.8 min.", "r²SCAN+U single point, 8 runs (spin-polarised): from 13 s (24 atoms, 12 k-points, light settings) to 81 s (24 atoms, 72 k-points) on 16 vCPUs, summing to 4.6 min.", "r²SCAN+U search for the lowest filling of the orbitals, 4 runs (12 atoms, 12 k-points, spin-polarised, light settings): 14 to 22 s each on 4 vCPUs (Intel Xeon), summing to 67 s.", "r²SCAN+U relaxation, 3 runs (12 atoms, spin-polarised): from 19 s (24 k-points, 4 steps) to 2.1 min (30 k-points, 11 steps) on 16 vCPUs, summing to 3.3 min.", "r²SCAN+U single point with band energies, 2 runs (12 atoms, 144 k-points, spin-polarised): 44 s (bands at 44 k-points) and 51 s (bands at 84 k-points) on 16 vCPUs (Intel Xeon).", "Together these used 3.2 vCPU-hours."]}}